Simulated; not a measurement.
{"formula": "CoRhZnAl", "space_group": "F-43m", "property": "magnetic moments under pressure", "method": {"name": "r²SCAN, from cells of slightly less and more volume with the shape and atoms relaxed, at 0 K", "program": "dft", "known_error": "In our tests of r²SCAN on three strongly magnetic metals, the net moment's fall with pressure was within 12% of the measured one in two of them, but three times too small in YFe₂, and in 29 crystals whose d ln m/d ln V was 1 or more, another meta-GGA found no magnetic order in half, and typically differed by a factor of two in the rest."}, "notes": ["The remaining notes are on the crystal's structure and ground state.", "r²SCAN puts the magnetic metals Cr, Fe and Co too low in energy beside many of their compounds, so one that has been made can seem unstable, most of all where that element is among its competing phases.", "r²SCAN can give a metal moments that are too large, or that the real one lacks, and can choose the wrong order."], "values": {"log_moment_slope_with_log_volume": 2.23, "hydrostatic_bulk_modulus_GPa": 169}, "structure": {"cell": {"a": 5.867}, "sites": [["Co", "4a", 0, 0, 0], ["Rh", "4b", 0.5, 0.5, 0.5], ["Zn", "4c", 0.25, 0.25, 0.25], ["Al", "4d", 0.75, 0.75, 0.75]], "relaxed_in": "r²SCAN", "starting_structure": "a calculated one from the Open Quantum Materials Database"}, "ground_state": {"method": "r²SCAN", "program": "dft", "energy_above_hull_meV_per_atom": 86, "magnetic_order": "antiferromagnetic"}, "notes_on_the_results": {"notes": ["With 2% less and more volume (steps of 0.02 in ln V), and the shape and atoms relaxed, in the same magnetic order, the pressure changes by +3.54 and −3.24 GPa, which is a bulk modulus of 169 GPa.", "The integral of the spin density's size, which is 0.38 μB per atom, changes by −4.63% when squeezed and by +4.30% when stretched, so d ln m/d ln V is 2.23."]}, "run_times": {"this_property": ["r²SCAN relaxation in a fixed cell, 5 runs (8 atoms, 864 k-points, spin-polarised): from 14 s (1 step) to 32 s (3 steps) on 16 vCPUs (Intel Xeon), summing to 1.9 min."]}}